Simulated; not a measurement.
{"formula": "Ba3AsI2", "space_group": "C2/m", "property": "Bader charges", "method": {"name": "r²SCAN+rVV10, with Bader's analysis of the density", "program": "our DFT code", "known_error": "In our tests on over 100 crystals, our DFT code's and VASP's mean charges of an element differed by 0.01 e in the median, and by about 0.3 e at most, in perchlorates, where our DFT code's match a calculation with all the electrons."}, "notes": ["A Bader charge is not an oxidation state: in a salt it's usually smaller, and in an alloy it also counts how the atoms share the space.", "Our own script averages the atoms' charges, and gives any maximum of the density on a bond between two like atoms of a non-metal or metalloid to those atoms.", "Electrons between the atoms, as in an electride, count as an atom's unless the density has a maximum there.", "The values leave out spin–orbit coupling."], "structure": {"cell": {"a": 8.41, "b": 14.501, "c": 8.515, "beta": 109.04}, "sites": [["Ba", "4i", 0.2851, 0, 0.783], ["Ba", "8j", 0.2464, 0.321, 0.7767], ["As", "4g", 0, 0.3322, 0], ["I", "2a", 0, 0, 0], ["I", "2d", 0, 0.5, 0.5], ["I", "4h", 0, 0.157, 0.5]], "relaxed_in": "r²SCAN+rVV10", "starting_structure": "a calculated one from the Alexandria database"}, "values": {"mean_charges_e": {"Ba": 1.27, "As": -1.97, "I": -0.92}, "mean_basin_volumes_Å3": {"Ba": 30.9, "As": 47.9, "I": 52.5}}, "ground_state": {"method": "r²SCAN+rVV10", "program": "our DFT code", "energy_above_hull_meV_per_atom": 0, "magnetic_order": "none"}, "run_times": {"this_property": ["Our DFT code, r²SCAN+rVV10 single point with Bader charges (12 atoms, 192 k-points): 46 s on 16 vCPUs (Intel Xeon)."]}}